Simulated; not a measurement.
{"formula": "YTiO3", "space_group": "Cc", "property": "a calculation that gave no result", "of": {"calculation": "a slab", "settings": {"faces": 3, "most_electrons": 3000, "hybrid_electrons": 1200, "states": true, "thickness": 12, "hybrid": true}, "face": "(0 0 1)"}, "method": {"name": "a slab, for the crystal as relaxed in r²SCAN+U (U = 1.4 eV on Ti)", "program": "dft"}, "notes": ["The remaining notes are on the crystal's structure and ground state.", "r²SCAN+U can choose the wrong magnetic order, or give one to a crystal that really has none.", "A U can give moments to a compound with one d electron that really has none, as it does the metal SrVO₃, and VO₂, whose ions really pair.", "With a U, an order of the d orbitals can distort a crystal far more than it really does."], "caution": "Some of these results are doubtful; see the notes after them.", "structure": {"cell": {"a": 10.591, "b": 6.117, "c": 11.811, "beta": 90.35}, "sites": [["Y", "4a", 0, 0.0021, 0], ["Y", "4a", 0.1618, 0.4982, 0.4586], ["Y", "4a", 0.3275, 0.0033, 0.0019], ["Ti", "4a", 0.1846, 0.1871, 0.7336], ["Ti", "4a", 0.3304, 0.3902, 0.2338], ["Ti", "4a", 0.4692, 0.1922, 0.734], ["O", "4a", 0.0047, 0.0045, 0.7166], ["O", "4a", 0.0064, 0.345, 0.0734], ["O", "4a", 0.158, 0.492, 0.2585], ["O", "4a", 0.1631, 0.1481, 0.9036], ["O", "4a", 0.1641, 0.193, 0.5625], ["O", "4a", 0.3184, 0.3535, 0.0717], ["O", "4a", 0.3299, 0.0105, 0.2122], ["O", "4a", 0.3444, 0.3228, 0.3923], ["O", "4a", 0.4808, 0.1782, 0.8961]], "relaxed_in": "r²SCAN+U (U = 1.4 eV on Ti)", "starting_structure": "a calculated one from the Alexandria database"}, "ground_state": {"method": "r²SCAN+U", "program": "dft", "energy_above_hull_meV_per_atom": 43, "magnetic_order": "antiferromagnetic", "kind_of_order_is_decided_in_this_method": false}, "notes_on_the_results": {"notes": ["Those differ slightly, which adds to the error of any difference between the runs, and can by itself fail a check.", "The slab of (0 0 1) gave no values. A run needed more time or memory than it was given.", "The remaining notes are on the crystal's structure and ground state.", "The crystal's relaxation began in space group P6_3cm with 30 atoms in the primitive cell, and didn't keep that symmetry.", "The crystal lies 43 meV per atom above another structure of this formula, a measured one (COD 2101923) in space group Pnma.", "The magnetic order is undecided, since the lowest states are too close to rank with confidence."]}, "run_times": {"this_calculation": ["The learned potential PET-OMat, first guess at the structure, which DFT may not use (30 atoms): 12 s on 4 vCPUs (Intel Xeon).", "The learned potential PET-OMat, screening and relaxations of candidate slabs, 7 runs: from 15 s (at most 96 atoms) to 7.9 min (at most 96 atoms, 11 faces) on 16 vCPUs (AMD EPYC), summing to 19 min.", "r²SCAN+U single point, 9 runs (spin-polarised): from 34 s (30 atoms, 99 k-points) to 46 min (90 atoms, 45 k-points, cell with vacuum) on 16 vCPUs, summing to 96 min.", "r²SCAN+U single point (180 atoms, 9 k-points, spin-polarised, cell with vacuum): 61 min on 32 vCPUs (Intel Xeon).", "r²SCAN+U single point (90 atoms, 15 k-points, spin-polarised, cell with vacuum): 1.9 h on 16 vCPUs (Intel Xeon).", "r²SCAN+U single point, with its SCF unconverged (60 atoms, 25 k-points, spin-polarised, cell with vacuum): 58 min on 16 vCPUs (Intel Xeon).", "r²SCAN+U single point, unfinished, 2 runs (spin-polarised, cell with vacuum): 2.8 h (180 atoms, 30 k-points) and 5.0 h (60 atoms, 25 k-points) on 32 vCPUs (Intel Xeon).", "r²SCAN+U relaxation in a fixed cell, 2 runs (spin-polarised): 4.0 min (30 atoms, 99 k-points, 7 steps) and 27 min (120 atoms, 6 k-points, cell with vacuum, 14 steps) on 16 vCPUs (Intel Xeon).", "r²SCAN+U single point with band energies, 2 runs (30 atoms, bands at 1 k-point, spin-polarised): 18 s (50 k-points) and 39 s (24 k-points) on 16 vCPUs.", "HSE06 single point with band energies (30 atoms, 24 k-points, bands at 4 k-points, spin-polarised): 4.0 min on 16 vCPUs (AMD EPYC).", "Together these used 367 vCPU-hours."]}}